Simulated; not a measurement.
{"formula": "YCuSn", "space_group": "P6_3mc", "property": "optical response and colour of a metal", "method": {"name": "r²SCAN", "program": "dft", "known_error": "In our tests on 21 metals, its reflectance near 633 nm missed the measured one by 4 percentage points in the median, but by 19 to 28 in copper, TiN and AuAl₂, and in an earlier test by 38 in VN."}, "notes": ["The spectrum is that of independent particles, without local fields or spin–orbit coupling. The free electrons' damping isn't calculated, but taken as 0.1 eV. The transitions between bands are smeared by 0.1 eV, and their lifetimes, which would smooth peaks and dips, are left out.", "A reflectance is a flat surface's at normal incidence, and the colour is that of its mirror reflection in daylight. They and ε are means over polarisations. The film is free-standing and has that mean ε, and the sunlight is AM1.5G. The sphere is far smaller than the wavelength, and a value for a range is a mean over photon energy.", "r²SCAN puts the filled d bands of Cu too high, so any transitions from them begin too low, in a true metal by some tenths of an eV.", "The lowest plasmon is taken as the first energy at which ε₁ rises through zero with an ε₂ under 2, or under 5 if that zero is sharp. The strongest peak of energy loss can lie far higher. Over 8 eV ε₁ often grazes zero, so the plasmon can be many eV wide, and another zero could have counted. Its energy hasn't been tested against measurement."], "caution": "The crystal's structure or ground state is in some doubt; see the notes after the results.", "structure": {"cell": {"a": 4.512, "c": 7.319}, "sites": [["Y", "2a", 0, 0, 0], ["Cu", "2b", "1/3", "2/3", 0.1771], ["Sn", "2b", "1/3", "2/3", 0.7697]], "relaxed_in": "r²SCAN", "starting_structure": "a calculated one from the Materials Project"}, "values": {"unscreened_plasma_energy_of_free_electrons_eV": 1.93, "least_unscreened_plasma_energy_over_polarisations_eV": 1.28, "polarisation_of_plasmon_and_onset": "across c", "lowest_plasmon_eV": 13.65, "interband_onset_eV": null, "reflectance_percent": {"450 nm": 47, "550 nm": 57, "633 nm": 60, "650 nm": 59}, "permittivity_at_633_nm": {"ε1": 11, "ε2": 39}, "interband_ε2": {"0.5 eV": 1.3, "0.75 eV": 3.4, "1 eV": 19, "1.25 eV": 15, "1.5 eV": 16, "2 eV": 37, "3 eV": 11, "5 eV": 9.7}, "colour_CIELAB": {"L*": 80, "a*": 0, "b*": 9, "C*": 9}, "sunlight_absorbed_by_an_opaque_piece_percent": 50, "daylight_through_a_10_nm_film_percent": 18, "width_of_hyperbolic_range_eV": 0.05, "absorption_of_a_small_sphere_in_water_um2_per_um3": {"400 to 700 nm": 14, "700 to 1350 nm": 2.6}, "mean_interband_ε2_from_800_to_2500_nm": 12}, "ground_state": {"method": "r²SCAN", "program": "dft", "energy_above_hull_meV_per_atom": 8, "magnetic_order": "none"}, "notes_on_the_results": {"notes": ["The free electrons' plasma energy is 1.93 eV (2.2 across c and 1.3 along c). The plasmon is given for light polarised across c, where the crystal conducts best. That polarisation's ε₁ first rises through zero at 0.43 eV, but with an ε₂ of 7.5 that is too damped to count as a plasmon. The lowest zero that is sharp, or has little loss, is the plasmon at 13.65 eV.", "Up to 8 eV, the mean ε₂ of the transitions between bands has local peaks of 39 at 2.0 eV and 15 at 4.2 eV. For light polarised across c, the ε₂ of the transitions between bands is already over 1 at 0.3 eV, the lowest energy that is looked at, so no onset is given. A clear window, in which it stays under 1 just above the plasmon, is looked for only where the plasmon lies under 5 eV.", "At 633 nm, by axis, ε is 6.0 + 28i across c and 21 + 59i along c. Depending on the polarisation, it reflects 56% across c and 66% along c, a contrast of 10 points.", "The absorption of a small sphere of it in water has no strong, clear peak between 0.5 and 5 eV, but rises to 57 μm² per μm³ by 5 eV. The sphere's plasmon needs ε₁ near −3.5 and a small ε₂.", "From 0.3 eV, the lowest energy that is looked at, to 0.35 eV the crystal is hyperbolic: ε₁ is negative for one polarisation and positive for another, and in both larger in size than ε₂. The loss matters least at 0.30 eV, where ε is −27 + 19i across c and 9.5 + 6.0i along c. Its upper end is set by the negative ε₁, and just beyond it ε is −12 + 12i across c.", "The remaining notes are on the crystal's structure and ground state.", "The crystal lies 8 meV per atom above another structure of this formula, one from our own calculations in space group F-43m."]}, "run_times": {"this_property": ["r²SCAN single point with independent-particle optics (6 atoms, 600 k-points, 93 bands, k·p interpolation between the k-points): 70 s on 4 vCPUs (AMD EPYC)."]}}